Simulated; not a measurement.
{"formula": "CoNiRhPt", "space_group": "I-4m2", "property": "Bader charges", "method": {"name": "r²SCAN, with Bader's analysis of the density", "program": "our DFT code", "known_error": "In our tests on over 100 crystals, our DFT code's and VASP's mean charges of an element differed by 0.01 e in the median, and by about 0.3 e at most, in perchlorates, where our DFT code's match a calculation with all the electrons."}, "notes": ["A Bader charge is not an oxidation state: in a salt it's usually smaller, and in an alloy it also counts how the atoms share the space.", "Our own script averages the atoms' charges, and gives any maximum of the density on a bond between two like atoms of a non-metal or metalloid to those atoms.", "Electrons between the atoms, as in an electride, count as an atom's unless the density has a maximum there.", "The values leave out spin–orbit coupling.", "The remaining notes are on the crystal's structure and ground state.", "The magnetic orders were compared without spin–orbit coupling, which is strong on Rh, and can change which is lowest.", "r²SCAN can give a metal moments that are too large, or that the real one lacks, and can choose the wrong order."], "values": {"mean_charges_e": {"Co": 0.57, "Ni": 0.26, "Rh": -0.17, "Pt": -0.66}, "mean_basin_volumes_Å3": {"Co": 9.9, "Ni": 10.3, "Rh": 14.5, "Pt": 17.0}}, "structure": {"cell": {"a": 3.839, "c": 7.022}, "sites": [["Co", "2a", 0, 0, 0], ["Ni", "2b", 0, 0, 0.5], ["Rh", "2c", 0, 0.5, 0.25], ["Pt", "2d", 0, 0.5, 0.75]], "relaxed_in": "r²SCAN", "starting_structure": "a calculated one from the Alexandria database"}, "ground_state": {"method": "r²SCAN", "program": "our DFT code", "energy_above_hull_meV_per_atom": 0, "magnetic_order": "ferromagnetic"}, "run_times": {"this_property": ["Our DFT code, r²SCAN single point with Bader charges (4 atoms, 4,500 k-points, spin-polarised): 2.6 min on 4 vCPUs (AMD EPYC)."]}}